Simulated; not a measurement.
{"formula": "Rb4V3F10", "space_group": "I4/mmm", "property": "magnetic ground state among collinear orders", "method": {"name": "r²SCAN+U (U = 1 eV on V)", "program": "dft", "known_error": "On oxides and halides with a U in our tests, it told rightly whether a magnet has a net moment or is an antiferromagnet in 158 of 184, missed measured ordered moments by 0.3 μB on average, and gave an order to 10 of 11 that really have none. Its competing phases and elements may have used any of our builds. Put on one zero, their energies agreed within 0.13 meV per atom in nine of ten, but about one magnetic run in fifty ended in another state."}, "notes": ["The moments are spins alone, and a site's is that within a sphere whose radius is about 0.4 of its atom's shortest bond.", "A label such as V1 counts that element's sites, in the structure's order.", "In our tests on five chlorides and bromides, the gap in r²SCAN with a U was up to 1.5 eV too narrow. We have tested no fluoride, whose gap may be several eV too narrow."], "caution": "Some of these results are doubtful; see the notes after them.", "structure": {"cell": {"a": 4.185, "c": 30.558}, "sites": [["Rb", "4e", 0, 0, 0.2969], ["Rb", "4e", 0, 0, 0.4317], ["V", "2a", 0, 0, 0], ["V", "4e", 0, 0, 0.1375], ["F", "4c", 0, 0.5, 0], ["F", "4e", 0, 0, 0.0686], ["F", "4e", 0, 0, 0.2054], ["F", "8g", 0, 0.5, 0.1371]], "relaxed_in": "r²SCAN+U (U = 1 eV on V)", "starting_structure": "a calculated one from the Alexandria database"}, "values": {"magnetic_order": "antiferromagnetic", "kind_of_order_is_decided_in_this_method": true, "net_moment_μB_per_formula_unit": 0.0, "site_moments_μB": {"V1": [2.28, -2.28], "V2": [2.26, -2.26]}, "list_of_orders": [{"order": "the ground state's order (spins opposed in all of the V1–V1 pairs at 4.18 Å, all of the V2–V2 pairs at 4.18 Å, all of the V1–V2 pairs at 4.20 Å and half of the V2–V2 pairs at 7.49 Å)", "energy_meV_per_magnetic_atom": -29}, {"order": "spins opposed in all of the V1–V1 pairs at 4.18 Å, all of the V2–V2 pairs at 4.18 Å, none of the V1–V2 pairs at 4.20 Å and half of the V2–V2 pairs at 7.49 Å", "energy_meV_per_magnetic_atom": -22}, {"order": "spins opposed in half of the V1–V1 pairs at 4.18 Å, half of the V2–V2 pairs at 4.18 Å, all of the V1–V2 pairs at 4.20 Å and half of the V2–V2 pairs at 7.49 Å", "energy_meV_per_magnetic_atom": -17.8}, {"order": "parallel spins", "energy_meV_per_magnetic_atom": 0}]}, "ground_state": {"method": "r²SCAN+U", "program": "dft", "energy_above_hull_meV_per_atom": 0}, "notes_on_the_results": {"notes": ["By their coarse meshes of k-points, the list's energies can be several meV off.", "Spins are opposed in all of the V1–V1 pairs at 4.18 Å and in all of the V2–V2 pairs at 4.18 Å. The pairs that F bridges at over 140° are V–F–V at 4.18 Å (179 to 180°) and 4.20 Å (180°), all opposed.", "This is the lowest state found from ten collinear starts. The list's distances and energies, per V, are from rougher runs with fewer k-points, on the structure relaxed from parallel spins. With the full k-points, and relaxed only where that promised a gain, this state lies 29 meV per V below parallel spins. Relaxing this order promised next to no gain, so its structure is the one to which the parallel start relaxed. The list leaves out further states, from −10.9 up."]}}